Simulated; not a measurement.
{"formula": "Zr5PtSb3", "space_group": "P6_3/mcm", "property": "optical response and colour of a metal", "method": {"name": "r²SCAN", "program": "dft", "known_error": "In our tests on 21 metals, its reflectance near 633 nm missed the measured one by 4 percentage points in the median, but by 19 to 28 in copper, TiN and AuAl₂, and in an earlier test by 38 in VN."}, "notes": ["The spectrum is that of independent particles, without local fields or spin–orbit coupling. The free electrons' damping isn't calculated, but taken as 0.1 eV. The transitions between bands are smeared by 0.1 eV, and their lifetimes, which would smooth peaks and dips, are left out.", "A reflectance is a flat surface's at normal incidence, and the colour is that of its mirror reflection in daylight. They and ε are means over polarisations. The film is free-standing and has that mean ε, and the sunlight is AM1.5G. The sphere is far smaller than the wavelength, and a value for a range is a mean over photon energy.", "The lowest plasmon is taken as the first energy at which ε₁ rises through zero with an ε₂ under 2, or under 5 if that zero is sharp. The strongest peak of energy loss can lie far higher. Over 8 eV ε₁ often grazes zero, so the plasmon can be many eV wide, and another zero could have counted. Its energy hasn't been tested against measurement."], "structure": {"cell": {"a": 8.728, "c": 5.813}, "sites": [["Zr", "4d", "1/3", "2/3", 0], ["Zr", "6g", 0.2689, 0, 0.25], ["Pt", "2b", 0, 0, 0], ["Sb", "6g", 0.6135, 0, 0.25]], "relaxed_in": "r²SCAN", "starting_structure": "a guess, made by putting other elements into another crystal's structure, and relaxing or resizing it with learned potentials"}, "values": {"unscreened_plasma_energy_of_free_electrons_eV": 2.78, "least_unscreened_plasma_energy_over_polarisations_eV": 2.11, "polarisation_of_plasmon_and_onset": "along c", "lowest_plasmon_eV": 16.84, "interband_onset_eV": null, "reflectance_percent": {"450 nm": 42, "550 nm": 50, "633 nm": 54, "650 nm": 55}, "permittivity_at_633_nm": {"ε1": -0.35, "ε2": 20}, "interband_ε2": {"0.5 eV": 56, "0.75 eV": 41, "1 eV": 44, "1.25 eV": 34, "1.5 eV": 23, "2 eV": 19, "3 eV": 13, "5 eV": 14}, "plasmonic_quality_−ε1/ε2_at_633_nm": 0.02, "colour_CIELAB": {"L*": 76, "a*": 2, "b*": 8, "C*": 8}, "sunlight_absorbed_by_an_opaque_piece_percent": 45, "daylight_through_a_10_nm_film_percent": 28, "width_of_hyperbolic_range_eV": 0.0, "absorption_of_a_small_sphere_in_water_um2_per_um3": {"400 to 700 nm": 15, "700 to 1350 nm": 4.8}, "mean_interband_ε2_from_800_to_2500_nm": 39}, "ground_state": {"method": "r²SCAN", "program": "dft", "energy_above_hull_meV_per_atom": 0, "magnetic_order": "none"}, "notes_on_the_results": {"notes": ["The free electrons' plasma energy is 2.78 eV (2.1 across c and 3.8 along c). The plasmon is given for light polarised along c, where the crystal conducts best. That polarisation's ε₁ first rises through zero at 0.71 eV, but with an ε₂ of 46 that is too damped to count as a plasmon. The lowest zero that is sharp, or has little loss, is the plasmon at 16.84 eV.", "For light polarised along c, the ε₂ of the transitions between bands is already over 1 at 0.3 eV, the lowest energy that is looked at, so no onset is given. A clear window, in which it stays under 1 just above the plasmon, is looked for only where the plasmon lies under 5 eV.", "At 633 nm, depending on the polarisation, it reflects 55% across c and 52% along c, a contrast of 3 points.", "The absorption of a small sphere of it in water has no strong, clear peak between 0.5 and 5 eV, but rises to 37 μm² per μm³ by 5 eV. The sphere's plasmon needs ε₁ near −3.5 and a small ε₂.", "From 1.04 eV to 1.96 eV, ε₁ is negative for one polarisation and positive for another, and that is the widest of several such stretches. But to count as hyperbolic it has to be larger in size than ε₂ in both, and no such range is 0.05 eV wide. Within that stretch it comes nearest at 1.60 eV, where ε is 6.4 + 22i across c and −8.8 + 25i along c."]}, "run_times": {"this_property": ["r²SCAN single point with independent-particle optics (18 atoms, 200 k-points, 294 bands, k·p interpolation between the k-points): 6.8 min on 4 vCPUs (Intel Xeon)."]}}